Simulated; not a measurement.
{"formula": "PtS2", "space_group": "P-3m1", "property": "a first look at the phonon spectrum and its stability", "method": {"name": "harmonic phonons in a learned potential, starting from the crystal as relaxed in r²SCAN+rVV10", "program": "the learned potential PET-OMat", "settings": {"potential": "PET-OMat"}, "run_in": "PET-OMat", "by_quantity": ["standard entropy: PET-OMat, harmonic, on a structure that the potential relaxed and DFT didn't, at 298 K", "heat capacity: PET-OMat, harmonic, at constant volume, on a structure that the potential relaxed and DFT didn't, at 298 K", "highest phonon at Γ without LO–TO splitting: PET-OMat, harmonic, on a structure that the potential relaxed and DFT didn't"], "in_general": "The potential, and not DFT, relaxes the crystal. Force constants come from moving each atom in a supercell. A potential has no electric fields or spins, so the LO–TO splitting is missing. In PET-MAD, 14 of 217 non-magnetic crystals known at room temperature have imaginary modes, and nine in ten of the stable ones' entropies lie within 8% of measured ones (CRC Handbook; Robie and Hemingway, 1995). The potential gives the forces, and no DFT is run. Our own scripts relax the crystal, and find the force constants and frequencies at the calculated wavevectors. phonopy interpolates, and the scripts sum over its modes.", "caveats": ["The potential has no electric fields, so a polar insulator's LO–TO splitting is missing, and the top of its spectrum may be too low. PET-OMat learned no dispersion forces, so the low modes that move whole layers, chains or molecules are unsure."]}, "notes": ["Dispersion: every mode's frequency in cm⁻¹ along three lines from Γ, in the reciprocal axes of the conventional cell, up to the wave that doubles the primitive cell. A point with * is interpolated."], "structure": {"cell": {"a": 3.552, "c": 5.127}, "sites": [["Pt", "1a", 0, 0, 0], ["S", "2d", "1/3", "2/3", 0.2391]], "relaxed_in": "r²SCAN+rVV10", "starting_structure": "a measured one from the Crystallography Open Database"}, "values": {"has_no_imaginary_phonon_by_a_learned_potential": true, "lowest_optical_phonon_at_Γ_(negative_if_imaginary)_by_a_learned_potential_in_cm⁻¹": 288, "highest_phonon_at_Γ_without_the_LO_shift_by_a_learned_potential_in_cm⁻¹": 327, "lowest_phonon_among_the_waves_that_double_the_cell_(negative_if_imaginary)_by_a_learned_potential_in_cm⁻¹": 11, "most_imaginary_phonon_(negative_or_0_if_there_is_none)_by_a_learned_potential_in_cm⁻¹": 0, "top_of_the_phonon_spectrum_by_a_learned_potential_in_cm⁻¹": 350, "mean_phonon_frequency_by_a_learned_potential_in_cm⁻¹": 240, "ratio_of_the_lowest_phonon_gap's_upper_edge_to_its_lower_(1_if_there_is_no_gap)_by_a_learned_potential": 1.38, "zero-point_energy_by_a_learned_potential_in_meV_per_atom": 44.6, "vibrational_entropy_at_298_K_by_a_learned_potential_in_J/(K·mol_of_atoms)": 26.3, "harmonic_heat_capacity_at_298_K_by_a_learned_potential_in_J/(K·mol_of_atoms)": 22.0}, "notes_on_the_results": {"notes": ["Harmonic phonons in the learned potential PET-OMat, which learned PBE, from moving each atom in a supercell at least 17 Å across. The potential itself relaxed the crystal, to 23.94 Å³ per atom (28% more than in r²SCAN+rVV10, with c 27% longer), and every value here is for that structure, which DFT didn't relax. The potential has no electric fields, so a polar insulator's LO–TO splitting is missing, and the top of its spectrum may be too low. PET-OMat learned no dispersion forces, so the low modes that move whole layers, chains or molecules are unsure.", "Structure as PET-OMat, and not DFT, relaxed it: {\"group\": \"P-3m1\", \"cell\": {\"a\": 3.572, \"c\": 6.5}, \"sites\": [[\"Pt\", \"1a\", 0, 0, 0], [\"S\", \"2d\", \"1/3\", \"2/3\", 0.1885]]} Neighbours: Pt has 6 S at 2.40 Å [PtS₆ octahedron, angles 84 to 96°]. S has 3 Pt at 2.40 Å. The shortest Pt–Pt distance is 3.57 Å.", "Stability: no mode is imaginary at the wavevectors that were calculated, and the interpolation finds none between them, though it can miss a weak instability to a uniform strain.", "At Γ the optical modes are at 288 (×2), 311 (×2), 323 and 327 cm⁻¹. The whole spectrum's top is 350 cm⁻¹.", "On the zone's boundary, where a wave doubles the cell, the lowest mode at each point is 11 cm⁻¹ at A, 104 cm⁻¹ at L and 104 cm⁻¹ at M. The softest has 75% of its kinetic energy on Pt and 25% on S, and moves the atoms mostly perpendicular to c.", "Branches, with each element's share of their kinetic energy: 3 from 0 to 190 cm⁻¹ (81% Pt, 19% S); 6 from 262 to 350 cm⁻¹ (91% S). The gap between them is 72 cm⁻¹ wide, and the frequency of its upper edge is 1.38 times that of its lower edge.", "The mean frequency is 240 cm⁻¹. By element it is 148 for Pt and 286 for S. At 298 K the root-mean-square displacement along one axis, averaged over all directions, is 0.090 Å for Pt and 0.102 Å for S.", "The zero-point energy is 44.6 meV per atom, and the vibrational free energy, with it, is 5 meV per atom at 298 K, −105 at 600 K and −310 at 1000 K. At 298 K the entropy is 26.3 and the heat capacity at constant volume 22.0 J/(K·mol of atoms), which is 88% of 3R. These leave out anharmonicity, thermal expansion and any part of the electrons or spins.", "Along (ζ, 0, 0), ζ = 0: 0 (×3), 288 (×2), 311 (×2), 323, 327; ζ = 1/8*: 16, 38, 62, 291, 292, 307, 307, 318, 338; ζ = 1/4*: 50, 78, 122, 287, 296, 299, 305, 315, 349; ζ = 3/8*: 86, 114, 170, 270, 281, 305, 306, 316, 343; ζ = 1/2: 104, 129, 190, 263, 273, 307, 310, 312, 335.", "Along (ζ, ζ, 0), ζ = 0: as above; ζ = 1/6: 58, 96, 136, 288, 296, 296, 308, 309, 349; ζ = 1/4*: 93, 145, 174, 277, 287, 292, 300, 309, 349; ζ = 1/3: 105, 173 (×2), 281 (×2), 286, 305 (×2), 350; ζ = 1/2: 104, 129, 190, 263, 273, 307, 310, 312, 335.", "Along (0, 0, ζ), ζ = 0: as above; ζ = 1/8*: 4 (×2), 12, 288 (×2), 311 (×2), 323, 327; ζ = 1/4*: 8 (×2), 22, 288 (×2), 311 (×2), 323, 327; ζ = 3/8*: 11 (×2), 29, 288 (×2), 311 (×2), 322, 327; ζ = 1/2: 11 (×2), 31, 288 (×2), 311 (×2), 322, 327."]}, "run_times": {"this_calculation": ["The learned potential PET-OMat, relaxation, and finite-displacement phonons in a supercell (216 atoms, 18 displacements): 17 s on 4 vCPUs (AMD EPYC).", "phonopy, phonon spectrum and thermal properties from given force constants (3 atoms): 2 s on 4 vCPUs (Intel Xeon).", "phonopy, phonon dispersion from given force constants (3 atoms): 1 s on 4 vCPUs (Intel Xeon).", "Together these used 80 vCPU-seconds."]}}